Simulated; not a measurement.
{"formula": "RbZnPO4", "space_group": "P2_1", "property": "infrared spectrum", "method": {"name": "r²SCAN, from the harmonic vibrations at Γ and the Born charges", "program": "dft", "known_error": "In our tests of r²SCAN on 200 measured infrared and Raman lines of 41 crystals, half of the frequencies were within 1.6% and nine in ten within 7%, soft ones worst, but no intensity was compared with a measurement."}, "notes": ["By symmetry, the optical modes are 41A + 40B, seen in both Raman and infrared spectra.", "Only a few kinds of bond are examined in naming a mode's motion, so it may also stretch others.", "The lines are at their harmonic, transverse frequencies. Stability away from Γ wasn't calculated. Intensities are areas, averaged over directions and for a mole of the formula as it's written. A relative one has the largest as 100. Brackets give the direction of the field that is absorbed. Only the main shares of the kinetic energy are given.", "The remaining notes are on the crystal's structure and ground state.", "The gap in r²SCAN is typically 20 to 30% too narrow, by our tests."], "caution": "Some of these results are doubtful; see the notes after them.", "values": {"infrared_active_lines": 81, "strongest_line_cm-1": 1000, "its_intensity_km_per_mol": 726, "total_intensity_km_per_mol": 3709, "highest_polar_longitudinal_frequency_cm-1": 1142, "lines": [{"frequency_cm-1": 43, "symmetry": "A (∥ b)", "relative_intensity": 0, "raman_active": true, "kinetic_energy": "Rb 52%, O 39%"}, {"frequency_cm-1": 48, "symmetry": "A (∥ b)", "relative_intensity": 0, "raman_active": true, "kinetic_energy": "O 39%, Zn 27%, Rb 26%"}, {"frequency_cm-1": 53, "symmetry": "B (⊥ b)", "relative_intensity": 0, "raman_active": true, "kinetic_energy": "Rb 58%, O 24%"}, {"frequency_cm-1": 58, "symmetry": "B (⊥ b)", "relative_intensity": 0, "raman_active": true, "kinetic_energy": "Rb 55%, O 24%, Zn 17%"}, {"frequency_cm-1": 60, "symmetry": "A (∥ b)", "relative_intensity": 1, "raman_active": true, "kinetic_energy": "Rb 57%, O 26%"}, {"frequency_cm-1": 66, "symmetry": "A (∥ b)", "relative_intensity": 0, "raman_active": true, "kinetic_energy": "Rb 80%"}, {"frequency_cm-1": 68, "symmetry": "A (∥ b)", "relative_intensity": 1, "raman_active": true, "kinetic_energy": "Rb 42%, O 31%, Zn 17%"}, {"frequency_cm-1": 68, "symmetry": "B (⊥ b)", "relative_intensity": 0, "raman_active": true, "kinetic_energy": "Rb 43%, Zn 29%, O 20%"}, {"frequency_cm-1": 75, "symmetry": "B (⊥ b)", "relative_intensity": 0, "raman_active": true, "kinetic_energy": "Rb 84%"}, {"frequency_cm-1": 76, "symmetry": "B (⊥ b)", "relative_intensity": 0, "raman_active": true, "kinetic_energy": "Rb 66%, O 16%, Zn 15%"}, {"frequency_cm-1": 81, "symmetry": "A (∥ b)", "relative_intensity": 2, "raman_active": true, "kinetic_energy": "Rb 70%, O 20%"}, {"frequency_cm-1": 85, "symmetry": "A (∥ b)", "relative_intensity": 0, "raman_active": true, "kinetic_energy": "Rb 70%, O 16%"}, {"frequency_cm-1": 86, "symmetry": "B (⊥ b)", "relative_intensity": 2, "raman_active": true, "kinetic_energy": "Rb 37%, O 32%, Zn 24%"}, {"frequency_cm-1": 89, "symmetry": "A (∥ b)", "relative_intensity": 0, "raman_active": true, "kinetic_energy": "Rb 57%, Zn 21%, O 20%"}, {"frequency_cm-1": 98, "symmetry": "B (⊥ b)", "relative_intensity": 3, "raman_active": true, "kinetic_energy": "Rb 60%, O 18%, Zn 16%"}, {"frequency_cm-1": 99, "symmetry": "B (⊥ b)", "relative_intensity": 2, "raman_active": true, "kinetic_energy": "Rb 43%, Zn 28%, O 22%"}, {"frequency_cm-1": 99, "symmetry": "A (∥ b)", "relative_intensity": 2, "raman_active": true, "kinetic_energy": "O 38%, Zn 36%, Rb 23%"}, {"frequency_cm-1": 105, "symmetry": "A (∥ b)", "relative_intensity": 0, "raman_active": true, "kinetic_energy": "Zn 48%, O 38%"}, {"frequency_cm-1": 113, "symmetry": "B (⊥ b)", "relative_intensity": 0, "raman_active": true, "kinetic_energy": "O 60%, Zn 19%, Rb 18%", "motion": "turns PO₄ groups"}, {"frequency_cm-1": 119, "symmetry": "B (⊥ b)", "relative_intensity": 0, "raman_active": true, "kinetic_energy": "O 57%, Zn 24%"}, {"frequency_cm-1": 120, "symmetry": "A (∥ b)", "relative_intensity": 0, "raman_active": true, "kinetic_energy": "O 51%, Zn 26%"}, {"frequency_cm-1": 123, "symmetry": "A (∥ b)", "relative_intensity": 0, "raman_active": true, "kinetic_energy": "O 38%, Rb 31%, Zn 25%"}, {"frequency_cm-1": 126, "symmetry": "B (⊥ b)", "relative_intensity": 0, "raman_active": true, "kinetic_energy": "Rb 38%, O 30%, Zn 22%"}, {"frequency_cm-1": 139, "symmetry": "A (∥ b)", "relative_intensity": 0, "raman_active": true, "kinetic_energy": "O 42%, Zn 35%, Rb 20%"}, {"frequency_cm-1": 143, "symmetry": "B (⊥ b)", "relative_intensity": 0, "raman_active": true, "kinetic_energy": "O 54%, Zn 33%"}, {"frequency_cm-1": 152, "symmetry": "A (∥ b)", "relative_intensity": 0, "raman_active": true, "kinetic_energy": "O 56%, Zn 22%, P 17%"}, {"frequency_cm-1": 156, "symmetry": "A (∥ b)", "relative_intensity": 2, "raman_active": true, "kinetic_energy": "O 80%", "motion": "turns PO₄ groups"}, {"frequency_cm-1": 167, "symmetry": "B (⊥ b)", "relative_intensity": 5, "raman_active": true, "kinetic_energy": "O 61%, Zn 27%"}, {"frequency_cm-1": 187, "symmetry": "B (⊥ b)", "relative_intensity": 4, "raman_active": true, "kinetic_energy": "O 55%, Zn 28%, P 16%"}, {"frequency_cm-1": 201, "symmetry": "A (∥ b)", "relative_intensity": 0, "raman_active": true, "kinetic_energy": "Zn 51%, O 39%"}, {"frequency_cm-1": 219, "symmetry": "B (⊥ b)", "relative_intensity": 1, "raman_active": true, "kinetic_energy": "O 65%, Zn 20%"}, {"frequency_cm-1": 223, "symmetry": "B (⊥ b)", "relative_intensity": 3, "raman_active": true, "kinetic_energy": "O 60%, Zn 33%"}, {"frequency_cm-1": 230, "symmetry": "A (∥ b)", "relative_intensity": 9, "raman_active": true, "kinetic_energy": "O 48%, Zn 45%"}, {"frequency_cm-1": 252, "symmetry": "A (∥ b)", "relative_intensity": 0, "raman_active": true, "kinetic_energy": "O 54%, Zn 28%, P 17%"}, {"frequency_cm-1": 263, "symmetry": "B (⊥ b)", "relative_intensity": 10, "raman_active": true, "kinetic_energy": "O 61%, Zn 24%"}, {"frequency_cm-1": 264, "symmetry": "A (∥ b)", "relative_intensity": 6, "raman_active": true, "kinetic_energy": "O 52%, Zn 35%"}, {"frequency_cm-1": 266, "symmetry": "B (⊥ b)", "relative_intensity": 5, "raman_active": true, "kinetic_energy": "O 54%, Zn 35%"}, {"frequency_cm-1": 277, "symmetry": "A (∥ b)", "relative_intensity": 0, "raman_active": true, "kinetic_energy": "O 68%, Zn 21%"}, {"frequency_cm-1": 279, "symmetry": "B (⊥ b)", "relative_intensity": 8, "raman_active": true, "kinetic_energy": "O 71%, Zn 17%"}, {"frequency_cm-1": 301, "symmetry": "A (∥ b)", "relative_intensity": 0, "raman_active": true, "kinetic_energy": "O 80%", "motion": "turns PO₄ groups"}, {"frequency_cm-1": 306, "symmetry": "B (⊥ b)", "relative_intensity": 4, "raman_active": true, "kinetic_energy": "O 57%, Zn 29%"}, {"frequency_cm-1": 309, "symmetry": "A (∥ b)", "relative_intensity": 5, "raman_active": true, "kinetic_energy": "O 57%, Zn 23%, P 20%"}, {"frequency_cm-1": 319, "symmetry": "B (⊥ b)", "relative_intensity": 2, "raman_active": true, "kinetic_energy": "O 56%, Zn 34%"}, {"frequency_cm-1": 325, "symmetry": "A (∥ b)", "relative_intensity": 0, "raman_active": true, "kinetic_energy": "O 71%, Zn 25%"}, {"frequency_cm-1": 349, "symmetry": "B (⊥ b)", "relative_intensity": 1, "raman_active": true, "kinetic_energy": "O 75%, Zn 24%", "motion": "turns PO₄ groups"}, {"frequency_cm-1": 408, "symmetry": "A (∥ b)", "relative_intensity": 0, "raman_active": true, "kinetic_energy": "O 92%", "motion": "bends PO₄ groups"}, {"frequency_cm-1": 422, "symmetry": "A (∥ b)", "relative_intensity": 1, "raman_active": true, "kinetic_energy": "O 93%", "motion": "bends PO₄ groups"}, {"frequency_cm-1": 422, "symmetry": "B (⊥ b)", "relative_intensity": 1, "raman_active": true, "kinetic_energy": "O 95%", "motion": "bends PO₄ groups"}, {"frequency_cm-1": 431, "symmetry": "B (⊥ b)", "relative_intensity": 0, "raman_active": true, "kinetic_energy": "O 93%", "motion": "bends PO₄ groups"}, {"frequency_cm-1": 460, "symmetry": "B (⊥ b)", "relative_intensity": 2, "raman_active": true, "kinetic_energy": "O 94%", "motion": "bends PO₄ groups"}, {"frequency_cm-1": 462, "symmetry": "A (∥ b)", "relative_intensity": 3, "raman_active": true, "kinetic_energy": "O 95%", "motion": "bends PO₄ groups"}, {"frequency_cm-1": 474, "symmetry": "A (∥ b)", "relative_intensity": 1, "raman_active": true, "kinetic_energy": "O 95%", "motion": "bends PO₄ groups"}, {"frequency_cm-1": 478, "symmetry": "B (⊥ b)", "relative_intensity": 0, "raman_active": true, "kinetic_energy": "O 96%", "motion": "bends PO₄ groups"}, {"frequency_cm-1": 531, "symmetry": "A (∥ b)", "relative_intensity": 3, "raman_active": true, "kinetic_energy": "O 69%, P 28%", "motion": "bends PO₄ groups"}, {"frequency_cm-1": 538, "symmetry": "B (⊥ b)", "relative_intensity": 2, "raman_active": true, "kinetic_energy": "O 72%, P 26%", "motion": "bends PO₄ groups"}, {"frequency_cm-1": 567, "symmetry": "B (⊥ b)", "relative_intensity": 5, "raman_active": true, "kinetic_energy": "O 69%, P 28%", "motion": "bends PO₄ groups"}, {"frequency_cm-1": 575, "symmetry": "A (∥ b)", "relative_intensity": 6, "raman_active": true, "kinetic_energy": "O 68%, P 28%", "motion": "bends PO₄ groups"}, {"frequency_cm-1": 579, "symmetry": "B (⊥ b)", "relative_intensity": 0, "raman_active": true, "kinetic_energy": "O 72%, P 26%", "motion": "bends PO₄ groups"}, {"frequency_cm-1": 580, "symmetry": "A (∥ b)", "relative_intensity": 0, "raman_active": true, "kinetic_energy": "O 75%, P 23%", "motion": "bends PO₄ groups"}, {"frequency_cm-1": 590, "symmetry": "A (∥ b)", "relative_intensity": 2, "raman_active": true, "kinetic_energy": "O 71%, P 26%", "motion": "bends PO₄ groups"}, {"frequency_cm-1": 599, "symmetry": "B (⊥ b)", "relative_intensity": 11, "raman_active": true, "kinetic_energy": "O 72%, P 25%", "motion": "bends PO₄ groups"}, {"frequency_cm-1": 605, "symmetry": "A (∥ b)", "relative_intensity": 0, "raman_active": true, "kinetic_energy": "O 74%, P 23%", "motion": "bends PO₄ groups"}, {"frequency_cm-1": 607, "symmetry": "B (⊥ b)", "relative_intensity": 3, "raman_active": true, "kinetic_energy": "O 76%, P 22%", "motion": "bends PO₄ groups"}, {"frequency_cm-1": 625, "symmetry": "B (⊥ b)", "relative_intensity": 13, "raman_active": true, "kinetic_energy": "O 74%, P 24%", "motion": "bends PO₄ groups"}, {"frequency_cm-1": 640, "symmetry": "A (∥ b)", "relative_intensity": 0, "raman_active": true, "kinetic_energy": "O 79%, P 17%", "motion": "bends PO₄ groups"}, {"frequency_cm-1": 965, "symmetry": "B (⊥ b)", "relative_intensity": 2, "raman_active": true, "kinetic_energy": "O 98%", "motion": "stretches P–O symmetrically"}, {"frequency_cm-1": 966, "symmetry": "A (∥ b)", "relative_intensity": 0, "raman_active": true, "kinetic_energy": "O 98%", "motion": "stretches P–O symmetrically"}, {"frequency_cm-1": 969, "symmetry": "B (⊥ b)", "relative_intensity": 6, "raman_active": true, "kinetic_energy": "O 96%", "motion": "stretches P–O symmetrically"}, {"frequency_cm-1": 973, "symmetry": "A (∥ b)", "relative_intensity": 0, "raman_active": true, "kinetic_energy": "O 98%", "motion": "stretches P–O symmetrically"}, {"frequency_cm-1": 1000, "symmetry": "A (∥ b)", "relative_intensity": 100, "raman_active": true, "kinetic_energy": "O 57%, P 43%", "motion": "stretches P–O antisymmetrically"}, {"frequency_cm-1": 1002, "symmetry": "B (⊥ b)", "relative_intensity": 1, "raman_active": true, "kinetic_energy": "O 57%, P 43%", "motion": "stretches P–O antisymmetrically"}, {"frequency_cm-1": 1009, "symmetry": "A (∥ b)", "relative_intensity": 30, "raman_active": true, "kinetic_energy": "O 59%, P 41%", "motion": "stretches P–O antisymmetrically"}, {"frequency_cm-1": 1012, "symmetry": "B (⊥ b)", "relative_intensity": 32, "raman_active": true, "kinetic_energy": "O 59%, P 41%", "motion": "stretches P–O antisymmetrically"}, {"frequency_cm-1": 1017, "symmetry": "A (∥ b)", "relative_intensity": 0, "raman_active": true, "kinetic_energy": "O 60%, P 40%", "motion": "stretches P–O antisymmetrically"}, {"frequency_cm-1": 1017, "symmetry": "B (⊥ b)", "relative_intensity": 90, "raman_active": true, "kinetic_energy": "O 59%, P 41%", "motion": "stretches P–O antisymmetrically"}, {"frequency_cm-1": 1038, "symmetry": "A (∥ b)", "relative_intensity": 0, "raman_active": true, "kinetic_energy": "O 59%, P 41%", "motion": "stretches P–O antisymmetrically"}, {"frequency_cm-1": 1038, "symmetry": "B (⊥ b)", "relative_intensity": 84, "raman_active": true, "kinetic_energy": "O 60%, P 40%", "motion": "stretches P–O antisymmetrically"}, {"frequency_cm-1": 1070, "symmetry": "A (∥ b)", "relative_intensity": 0, "raman_active": true, "kinetic_energy": "O 60%, P 40%", "motion": "stretches P–O antisymmetrically"}, {"frequency_cm-1": 1106, "symmetry": "B (⊥ b)", "relative_intensity": 24, "raman_active": true, "kinetic_energy": "O 63%, P 37%", "motion": "stretches P–O antisymmetrically"}, {"frequency_cm-1": 1111, "symmetry": "A (∥ b)", "relative_intensity": 0, "raman_active": true, "kinetic_energy": "O 61%, P 39%", "motion": "stretches P–O antisymmetrically"}, {"frequency_cm-1": 1111, "symmetry": "B (⊥ b)", "relative_intensity": 0, "raman_active": true, "kinetic_energy": "O 61%, P 39%", "motion": "stretches P–O antisymmetrically"}]}, "structure": {"cell": {"a": 8.886, "b": 5.412, "c": 8.906, "beta": 90.34}, "sites": [["Rb", "2a", 0.0028, 0, 0.3124], ["Rb", "2a", 0.4902, 0.462, 0.801], ["Zn", "2a", 0.1706, 0.009, 0.9078], ["Zn", "2a", 0.3252, 0.465, 0.4233], ["P", "2a", 0.1906, 0.5066, 0.0985], ["P", "2a", 0.3063, 0.9729, 0.5785], ["O", "2a", 0.0333, 0.4761, 0.1682], ["O", "2a", 0.203, 0.3605, 0.9501], ["O", "2a", 0.221, 0.2157, 0.5439], ["O", "2a", 0.2239, 0.7606, 0.4961], ["O", "2a", 0.2236, 0.7831, 0.0693], ["O", "2a", 0.3095, 0.406, 0.2096], ["O", "2a", 0.3095, 0.9237, 0.7489], ["O", "2a", 0.4667, 0.998, 0.5192]], "relaxed_in": "r²SCAN", "starting_structure": "a calculated one from the Materials Project"}, "ground_state": {"method": "r²SCAN", "program": "dft", "energy_above_hull_meV_per_atom": 0, "magnetic_order": "none"}, "notes_on_the_results": {"notes": ["The second strongest line, at 1017 cm⁻¹, is 90% as strong as the strongest, so a small error could make them change places.", "The Born charges, as means over directions and each element's atoms, are 1.25 for Rb, 2.09 for Zn, 3.35 for P and −1.67 for O. A line's dipole needn't follow from the mean Born charges, since their principal values run from −2.77 to −1.07 for O."]}, "run_times": {"this_property": ["r²SCAN DFPT Γ-point phonons, permittivity and Born charges with their ground state (28 atoms, 24 k-points, further k-points of its own for the field's response): 74 s on 16 vCPUs (AMD EPYC)."]}}